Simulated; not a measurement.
{"property": "binding of a point defect to a dislocation", "host": "GaP", "host_structure": "zinc-blende", "dislocation": "30° Shockley partial", "burgers_vector": "1/6⟨112⟩, 2.23 Å long", "line": "⟨110⟩", "glide_plane": "{111}", "core": "Ga core", "form": "glide set, with its core atoms paired along the line", "defect": "interstitial Zn", "series": ["Interstitials at the 30° Shockley partial (Ga core) in GaP, by defect", "Interstitial Zn at the dislocations of GaP, by dislocation"], "definition": "The defect's energy in the perfect crystal less that at its best place found at the core, each over the same cell without it, so that a positive value means attraction. The defect is defined by the atoms added and removed, and may take any shape. The main value has the Fermi level at the middle of each method's own gap, and on each side the charge that HSE06 makes stable there, among those found. The cores' own bands keep their filling.", "cell": "A periodic cell of 576 atoms, 15.4 Å long along the line, has two straight dislocations of opposite sign, joined by a ribbon of intrinsic stacking fault. Each lies 19 Å from the nearest other, and the cell was strained to cancel its mean stress, except along the line. The two cores are chemically unlike, and can carry opposite charges, which shifts each one's electrostatic potential. One dislocation takes the defect.", "method": "Plane-wave PAW DFT in our DFT code, at 0 K, with no vibrations or spin–orbit coupling. Every run has a cutoff of 330 eV (the middle of its fade, and below the program's default for many elements) and Gaussian smearing of 0.01 eV. r²SCAN relaxed the structures, at its own lattice. The values in HSE06 and a dielectric-dependent r²SCAN hybrid (10.7% exact exchange, which is 1/ε∞ in r²SCAN) are single points on those. Each supercell's energy follows our DFT code's search for lower electronic states, magnetic ones included. The reference is a perfect supercell of 576 atoms with the same length along the line. Forces are under 0.02 eV/Å, at the k-point (¼, ¼, ¼). Charged cells have Kumagai and Oba's correction, with r²SCAN's static permittivity (a mean of 11.4), and the two cells are aligned by the potential at the atoms farthest from the cores. A charge counts only where our own test finds its carriers bound to the defect, and not spread through the cell or along a core. A carrier that only a hybrid's own relaxation would trap is missed.", "search": "At the core the learned potential PET-MAD made 96 relaxations, from unlike hollows and other places and from random leaps. At each charge of the main search another learned potential relaxed 76 starts. In 88 more in all, the interstitial had changed places with a near atom. DFT relaxed 21 structures: the lowest of those, and at other charges its own lowest and some with a bond opened. The perfect crystal was searched likewise, with 10 in DFT.", "known_errors": "This kind of calculation missed its small check against measurements. In Si, r²SCAN binds neutral O 44% and neutral B 90% more strongly than measured, and neutral Au 53% more weakly, though measurements average over sites. A weaker check of sites, mostly against images of nitride alloys, passed with 9 of 10: in eight cases in GaN, AlN and diamond (four from one experiment) r²SCAN puts the solute on the observed side of the core, as its size alone would, and in GaN it picks the dislocation that gathers more Al, but not the one that gathers more Mg. Binding energies in other hosts, and the charge levels, are unchecked. In 15 repeats, a cell with 1.8 times the atoms changed r²SCAN's binding by 0.025 eV (3%) on average, and by up to 0.08 eV (20%) for a charged dopant in GaAs. In 5, a longer line changed it by 0.016 eV (1%) on average. In 29 random cases, two searches from different seeds, one twice as wide and neither with exchanges of atoms, gave main values within 0.05 eV in 25. For a vacancy and an interstitial in SiC they differed by 0.6 and 0.7 eV (19 and 66%). In 6 cases the energy at some charge differed by over 0.1 eV, so the other charges and the levels are less sure. On 67 bindings in 14 semiconductors, r²SCAN in VASP differed by 0.024 eV (2%) on average, and at most by 0.18 eV (43%), for Cu in InP. That leaves out five in which VASP ended in another spin state, and those in which it gave no value. In 58 tests of r²SCAN, PBEsol and RPBE on small cells, these settings gave forces within 0.5% of those at 600 eV with the default cores.", "charge": {"at_the_core": 0, "in_the_perfect_crystal": 2}, "binding_energy_eV": {"r²SCAN": 1.59, "HSE06": 1.46, "dielectric-dependent r²SCAN hybrid": 1.48}, "by_charge": {"+2": {"r²SCAN at the core": "3 P + 2 Ga at 2.46–3.04 Å, 0.0 μB", "r²SCAN in the perfect crystal": "4 P + 6 Ga at 2.40–2.85 Å, 0.0 μB", "binding_eV": {"r²SCAN": 1.38, "HSE06": 1.42}}, "+1": {"r²SCAN at the core": "3 P + 2 Ga at 2.47–3.06 Å, 1.0 μB", "r²SCAN in the perfect crystal": "4 P + 6 Ga at 2.41–2.83 Å, 1.0 μB", "binding_eV": {"r²SCAN": 1.39}}, "0": {"r²SCAN at the core": "4 P + 1 Ga at 2.32–2.89 Å, 0.0 μB", "r²SCAN in the perfect crystal": "4 P + 1 Ga at 2.23–2.52 Å, 0.0 μB", "binding_eV": {"r²SCAN": 1.65, "HSE06": 1.75}}, "−2": {"r²SCAN at the core": "changes the other dislocation's bonds, probably by passing carriers to it", "r²SCAN in the perfect crystal": "leaves electrons in a band"}}, "charge_levels": {"about": "Transitions between the charges that count, in eV above the perfect crystal's valence edge, so with no shallow, hydrogen-like ones. HSE06 has only the charges that r²SCAN makes stable in or near its gap, at the core or in the crystal. The core's are given only within the window in which the clean core stays neutral, as judged by the clean array's bands and by opening a bond to trap two carriers.", "r²SCAN": {"crystal's_gap": 1.85, "in_the_perfect_crystal": {"+2/0": 0.95}, "window": [0.42, 1.47], "at_the_core": {"+2/0": 0.82}, "binding_eV_with_the_Fermi_level_at_the_window's_ends": [1.38, 1.65]}, "HSE06": {"crystal's_gap": 2.23, "in_the_perfect_crystal": {"+2/0": 1.26}, "window": [0.71, 1.96], "at_the_core": {"+2/0": 1.1}, "binding_eV_with_the_Fermi_level_at_the_window's_ends": [1.42, 1.75]}}, "by_place": {"about": "r²SCAN's binding at each unlike place that it relaxed, with the charge +2 there and in the perfect crystal.", "columns": ["x from the core's middle (Å)", "y", "the clean site's volume (% over the crystal's)", "nearest atoms", "binding (eV)"], "rows": [[0.1, 0.6, 3.4, "3 P + 2 Ga at 2.46–3.04 Å", 1.38], [0.1, 0.8, 2.0, "3 P at 2.27–2.28 Å", 1.3], [0.1, 0.7, 1.2, "3 P + 1 Ga at 2.29–2.45 Å", 0.92], [-1.8, -2.6, 4.0, "4 P at 2.32–2.55 Å"]]}, "structures_in_r²SCAN": {"about": "Of the main states. Atoms are given in Å from the guest, with z along the line, and at the core y normal to {111}. The crystal's nearest neighbours are 2.36 Å apart. An interstitial's clean site is the six nearest atoms of the clean cell. A Löwdin charge depends on its basis, and suits only a comparison of the two places.", "clean_core": {"period_ang": 7.71, "in_7.71_ang_of_line": {"rings_of_3_4_5_or_7_atoms": {"5": 3}, "atoms_without_their_four_usual_neighbours": {"Ga bonded to 1 Ga and 3 P": 2}}, "shortest_and_longest_bonds_ang": {"Ga–P": [2.32, 2.46], "Ga–Ga": [2.48, 2.48]}, "least_and_greatest_bond_angle_deg": [88, 128]}, "at_the_core": {"ang_from_the_core's_middle": 3.1, "side": "away from the extra half-plane (stretched)", "clean_site's_Voronoi_volume_percent_over_the_crystal's": 4.4, "nearest_atoms": "4 P + 1 Ga at 2.32–2.89 Å", "host_atoms_that_moved_over_0.3_bonds": 1, "Lowdin_charge_e": 1.29, "moment_added_to_the_cell_muB": 0.0, "atoms": ["Zn 0.00 0.00 0.00", "P 1.27 -0.69 -1.82", "P -2.21 -0.77 -0.02", "P -0.19 2.41 -0.44", "P 1.28 -0.74 2.05", "Ga 1.79 1.96 1.12", "Ga 1.25 -3.06 -1.73", "Ga -1.32 3.19 1.51", "Ga -2.16 -3.12 0.08", "Ga 3.53 0.00 -1.39", "Ga 0.06 0.04 -3.80", "Ga -3.35 -0.01 1.86", "Ga 0.06 0.02 3.88", "Ga -3.36 -0.01 -1.96", "Ga 1.25 -3.11 2.15", "Ga 1.77 3.44 -1.46", "Ga -1.42 3.19 -2.33", "P -0.23 2.36 3.47"]}, "in_the_perfect_crystal": {"nearest_atoms": "4 P + 6 Ga at 2.40–2.85 Å", "host_atoms_that_moved_over_0.3_bonds": 0, "Lowdin_charge_e": 1.44, "moment_added_to_the_cell_muB": 0.0, "charge_correction_eV": 0.26, "atoms": ["Zn 0.00 0.00 0.00", "P 2.26 0.80 0.00", "P 0.00 -2.40 0.00", "P -1.14 0.80 -1.96", "P -1.14 0.80 1.96", "Ga 1.16 1.64 -2.01", "Ga 2.32 -1.64 0.00", "Ga 1.16 1.65 2.01", "Ga -1.17 -1.64 -2.01", "Ga -1.17 -1.64 2.01", "Ga -2.33 1.65 0.00"]}}, "run_times": ["r²SCAN relaxation of the host alone in the dipole's cell, with a search for lower electronic states, in our DFT code (576 atoms): 46 s on one H200.", "a search of a defect's sites and shapes, with the learned potential PET-MAD, 2 runs (576 atoms): 224 to 270 s each on 16 vCPUs (Intel Xeon).", "r²SCAN relaxation of the defect in the dipole's cell, with a search for lower electronic states, in our DFT code, 21 runs (577 atoms): 44 to 127 s each on one H100.", "relaxations with a learned potential, and not DFT, 12 runs (577 atoms): 4 to 20 s each on one shared H100.", "r²SCAN relaxation of the host after the guest has left, in the dipole's cell, with a search for lower electronic states, in our DFT code (576 atoms): 74 s on one H100.", "HSE06 single point of the defect in the dipole's cell, with a search for lower electronic states, in our DFT code, 2 runs (577 atoms): 89 to 90 s each on one H100.", "HSE06 single point of the host alone in the dipole's cell, with a search for lower electronic states, in our DFT code (576 atoms): 86 s on one H100.", "r²SCAN relaxation of carriers that the clean core traps, in the dipole's cell, with a search for lower electronic states, in our DFT code, 2 runs (576 atoms): 43 to 76 s each on one H100.", "HSE06 single point of carriers that the clean core traps, in the dipole's cell, with a search for lower electronic states, in our DFT code (576 atoms): 87 s on one H100.", "dielectric-dependent r²SCAN hybrid single point of the defect in the dipole's cell, with a search for lower electronic states, in our DFT code (577 atoms): 119 s on one H100.", "dielectric-dependent r²SCAN hybrid single point of the host alone in the dipole's cell, with a search for lower electronic states, in our DFT code (576 atoms): 116 s on one H200.", "r²SCAN relaxation of the host alone in the perfect supercell, with a search for lower electronic states, in our DFT code (576 atoms): 35 s on one H200.", "r²SCAN relaxation of the defect in the perfect supercell, with a search for lower electronic states, in our DFT code, 10 runs (577 atoms): 41 to 66 s each on one H100.", "HSE06 single point of the defect in the perfect supercell, with a search for lower electronic states, in our DFT code, 2 runs (577 atoms): 89 to 92 s each on one H100.", "HSE06 single point of the host alone in the perfect supercell, with a search for lower electronic states, in our DFT code (576 atoms): 79 s on one H200.", "dielectric-dependent r²SCAN hybrid single point of the defect in the perfect supercell, with a search for lower electronic states, in our DFT code (577 atoms): 120 s on one H100.", "dielectric-dependent r²SCAN hybrid single point of the host alone in the perfect supercell, with a search for lower electronic states, in our DFT code (576 atoms): 112 s on one H200."]}